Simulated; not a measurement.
{"formula": "Sc2Si2O7", "space_group": "C2/m", "property": "point defect", "of": {"defect": "Co on Sc's site"}, "method": {"name": "HSE06 supercell at one k-point, with the atoms held where r²SCAN left them after a search in PBEsol, and corrected for its size", "program": "VASP 6.6.1, with our DFT code for the band gap and the permittivities, and pydefect 0.10.1 for the correction", "known_error": "Twelve levels of V to Ni in five semiconductors, none an oxide or halide, lay 0.2 eV too near the valence band on average and up to 0.75."}, "notes": ["Charges from +4 to −2 were calculated, in a supercell of 88 atoms whose images lie 10.2 Å apart. There, at one mean-value k-point, away from Γ, VASP relaxed 37 defect structures with PBEsol, and then, with r²SCAN, the best at each charge that the defect held. A relaxation stops, often at its first step in the second functional, once it is predicted to gain under 4 meV more in the first or 8 meV in the second, and that gain is counted. One that runs out of steps may have up to 50 meV left. The size correction (after Kumagai and Oba) uses a static permittivity of 8.6 to 11.3 by axis.", "An electron that might trap itself beside it wasn't sought. Only the nearest neighbours are listed, so longer bonds may be left out.", "The remaining notes are on the crystal's structure and ground state.", "The gap in r²SCAN is typically 20 to 30% too narrow, by our tests."], "caution": "Some of these results are doubtful; see the notes after them.", "values": {"host_band_gap_eV": 6.39, "stable_charges": [3, 0, -1], "transition_levels": [{"charges": "+3/0", "above_valence_band_eV": 0.19, "below_conduction_band_eV": 6.2}, {"charges": "0/-1", "above_valence_band_eV": 2.16, "below_conduction_band_eV": 4.23}]}, "structure": {"cell": {"a": 6.514, "b": 8.5, "c": 4.688, "beta": 102.81}, "sites": [["Sc", "4g", 0, 0.3097, 0], ["Si", "4i", 0.2239, 0, 0.408], ["O", "2c", 0, 0, 0.5], ["O", "4i", 0.3939, 0, 0.7204], ["O", "8j", 0.2359, 0.1575, 0.2131]], "relaxed_in": "r²SCAN", "starting_structure": "a measured one from the Crystallography Open Database"}, "ground_state": {"method": "r²SCAN", "program": "our DFT code", "energy_above_hull_meV_per_atom": 0, "magnetic_order": "none"}, "notes_on_the_results": {"notes": ["VASP then ran HSE06 on seven of the defect's structures and on the perfect cell, with the atoms held. Those are the states that were stable in r²SCAN or might become so, and the hybrid hasn't tested any other charge. The valence-band top is the perfect cell's highest level, moved by r²SCAN's step from its k-point to the true top, and the gap of 6.4 eV is HSE06's by our DFT code.", "As the Fermi level rises through the gap, the defect's charge goes from +3 to 0, then −1. (+3/0) lies 0.19 eV above the valence-band top and 6.20 eV below the conduction-band bottom. It takes more than one electron at once (negative U), and there the charge +2 lies 0.87 eV higher and +1 lies 0.15 eV higher. (0/−1) lies 2.16 eV above the valence-band top and 4.23 eV below the conduction-band bottom.", "Counting from the valence-band top, the study from r²SCAN's energies, in the same gap, has (+3/+2) at 0.02 eV; (+2/+1) at 0.17 eV; (+1/0) at 1.01 eV; (0/−1) at 2.63 eV; (−1/−2) at 5.95 eV.", "At a charge of 0, with four unpaired electrons and 83% of the atoms' spin on one Co, it has 6 O at 1.93 to 2.29 Å, where Sc had 6 O at 2.09 to 2.19 Å. At a charge of −1, with three unpaired electrons and 94% of the atoms' spin on one Co, it has 6 O at 2.05 to 2.37 Å, where Sc had 6 O at 2.09 to 2.19 Å. At a charge of +3, with one unpaired electron and 77% of the atoms' spin on one Co, it has 6 O at 1.81 to 1.99 Å, where Sc had 6 O at 2.09 to 2.19 Å, and lies 0.4 Å off the site, and one O atom has moved 1.5 Å off its site.", "At a charge of +3, HSE06 leaves a force of 1.6 eV/Å, net of any in the perfect cell, on an atom, so that state might gain up to some tenths of an eV by relaxing.", "At a charge of −2 at least one starting structure didn't settle, or rearranged the whole cell, and is left out. Where Co has a partly filled d or f shell, its levels are less sure, since its structures and spins are r²SCAN's, and a hybrid too can misplace such a shell. That near the valence-band top, and at so high a charge, (+3/0) may not lie in the gap at all, given the error of the correction for the cell's size.", "In the study in r²SCAN, the last hole at a charge of +3 is bound hardly more deeply, if at all, than one that traps itself in the perfect crystal, which gains 0.85 eV with its self-interaction avoided. So it may belong or pass to the host, and that charge may not be stable. HSE06 often makes so wide a gap too narrow, by a few tenths of an eV or, in the widest, by over 2 eV, so levels may lie further from one edge or both than is given, and one just inside the true gap may be missed."]}, "run_times": {"this_property": ["Our DFT code, r²SCAN single point (11 atoms, 80 k-points): 6 s on 4 vCPUs (AMD EPYC).", "Our DFT code, HSE06 single point with band energies (11 atoms, 48 k-points, bands at 2 k-points): 16 s on 16 vCPUs (AMD EPYC).", "Our DFT code, r²SCAN single point with band energies (11 atoms, 144 k-points, bands at 4 k-points): 8 s on 4 vCPUs (AMD EPYC).", "Our DFT code, r²SCAN DFPT Γ-point phonons, permittivity and Born charges with their ground state (11 atoms, 80 k-points, further k-points of its own for the field's response): 67 s on 16 vCPUs (Intel Xeon).", "pydefect, finite-size charge corrections, 49 runs: 2 to 3 s each on 4 vCPUs, summing to 1.9 min.", "Its runs, timed or not, include those on the perfect crystal, and the semilocal search for the defect's structures."]}}